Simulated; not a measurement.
{"formula": "Sr2UF8", "space_group": "C2/m", "property": "effective masses", "method": {"name": "r²SCAN+U without spin–orbit coupling or phonons, as the bare bands' conductivity masses, averaged over each edge's carriers at 300 K", "program": "The DFT code and BoltzTraP2 26.3.1"}, "notes": ["A carrier's mass is the harmonic mean over directions.", "The distance to the next band is the least at one k-point, among the states within 0.1 eV of the edge.", "The masses are averaged over magnetic domains.", "The moments are held in their order, which a real crystal may have lost at 300 K. Another order, even of nearly the same energy, can halve or double a heavy mass.", "Values are capped at 50 mₑ. A heavier mass is only rough, and the interpolation's noise can make it far too light.", "These masses can depend strongly on the U, and with the same U two codes differed by a quarter in one of our tests. Real carriers in such a crystal may hop as small polarons, which are left out.", "In reality an actinide's 5f bands are much changed by spin–orbit coupling and by correlation, which are left out, so the figures for any edge that is made of them are only a rough guide.", "The remaining notes are on the crystal's structure and ground state.", "The ground state's moments on uranium are the spins alone, without the orbital moments that spin–orbit coupling brings. The real moments on uranium, and their order, may be quite different, or they may vanish.", "In our tests on UO₂, CeO₂ and CeF₃, the gap in r²SCAN+U was about 1 to 3 eV too narrow (against the measured gaps in Chen and Kaltsoyannis, J. Phys. Chem. C 126, 11426, 2022; Lukens et al., Chemical Science, 2023; and Itoh et al., Journal of Luminescence, 2009).", "With spin–orbit coupling a gap in r²SCAN+U is usually too narrow, so it needn't be nearer the real one than the gap without.", "r²SCAN+U can choose the wrong magnetic order, or give one to a crystal that really has none."], "caution": "Some of these results are doubtful; see the notes after them.", "values": {"electron_mass_mₑ": "over 50", "electron_masses_by_direction_mₑ": {"at 4° from c": "over 50", "at 4° from the normal to the bc plane": "over 50", "along b": "over 50"}, "electron_density_of_states_mass_mₑ": 32, "effective_density_of_conduction_states_at_300_K_per_cm3": 4.6e+21, "distance_to_the_next_conduction_band_of_its_spin_eV": 0.11, "hole_mass_mₑ": "over 50", "hole_masses_by_direction_mₑ": {"along b": "over 50", "at 6° from c": "over 50", "at 6° from the normal to the bc plane": "over 50"}, "hole_density_of_states_mass_mₑ": 41, "effective_density_of_valence_states_at_300_K_per_cm3": 6.6e+21, "distance_to_the_next_valence_band_of_its_spin_eV": 0.04}, "structure": {"cell": {"a": 14.163, "b": 4.078, "c": 5.621, "beta": 110.66}, "sites": [["Sr", "4i", 0.3185, 0, 0.3179], ["U", "2a", 0, 0, 0], ["F", "4i", 0.092, 0, 0.4059], ["F", "4i", 0.1486, 0, 0.9373], ["F", "4i", 0.2907, 0, 0.7159], ["F", "4i", 0.4778, 0, 0.1967]], "relaxed_in": "r²SCAN+U (U = 1 eV on uranium)", "starting_structure": "a calculated one from the Alexandria database"}, "ground_state": {"method": "r²SCAN+U", "program": "dft", "energy_above_hull_meV_per_atom": 16, "magnetic_order": "antiferromagnetic", "kind_of_order_is_decided_in_this_method": false}, "notes_on_the_results": {"notes": ["Electrons: 930 mₑ at 4° from c, 1200 at 4° from the normal to the bc plane and 3000 along b, with a harmonic mean of 1300. Their density-of-states mass, with all bands and valleys, is 32.4 mₑ. At the edge's own wavevector, the next band of its spin lies 0.14 eV higher. Among the states within 0.1 eV of the edge, that vertical distance falls to about 0.11 eV.", "Holes: 240 mₑ along b, 2800 at 6° from c and 9900 at 6° from the normal to the bc plane, with a harmonic mean of 640. Their density-of-states mass, with all bands and valleys, is 41.0 mₑ. At the edge's own wavevector, the next band of its spin lies 0.07 eV lower. Among the states within 0.1 eV of the edge, that vertical distance falls to about 0.04 eV.", "The gap of these bands, 2.19 eV, is well under HSE06's, 3.74, so their edges may be other states than the real ones, or have other shapes.", "The magnetic cell is twice as large as the crystal's primitive cell. That folds the bands, so the next band can be the same one, brought from another wavevector.", "The remaining notes are on the crystal's structure and ground state.", "The magnetic order is undecided, since the lowest states are too close to rank with confidence.", "The gap depends on the order: in r²SCAN+U and on the same k-points, another state, with a net moment of 2.0 μB per formula unit, has a gap that is 0.13 eV narrower."], "on_the_method": {"known_error": "We have no test on magnets or on bands as narrow as its electrons' and holes', whose masses depend strongly on the functional and the U, and whose real carriers often hop as small polarons."}}, "run_times": {"this_property": ["r²SCAN+U single point with band energies, 4 runs (22 atoms, 120 k-points, spin-polarised): from 48 s (bands at 40 k-points) to 2.7 min (bands at 320 k-points) on 16 vCPUs (Intel Xeon), summing to 6.5 min.", "BoltzTraP2, band interpolation and Boltzmann transport (22 atoms, 10 bands, 110 irreducible k-points): 4 s on 4 vCPUs (AMD EPYC).", "Together these used 1.7 vCPU-hours."]}}